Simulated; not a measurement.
{"formula": "Ce2(CN2)N2", "space_group": "P-3m1", "property": "Bader charges", "method": {"name": "r²SCAN, with Bader's analysis of the density", "program": "our DFT code", "known_error": "In our tests on over 100 crystals, our DFT code's and VASP's mean charges of an element differed by 0.01 e in the median, and by about 0.3 e at most, in perchlorates, where our DFT code's match a calculation with all the electrons."}, "notes": ["Sites are numbered by element in the order of the structure's list, and are given only where an element's atoms differ by 0.05 e or more.", "A Bader charge is not an oxidation state: in a salt it's usually smaller, and in an alloy it also counts how the atoms share the space.", "Our own script averages the atoms' charges, and gives any maximum of the density on a bond between two like atoms of a non-metal or metalloid to those atoms.", "The remaining notes are on the crystal's structure and ground state.", "The gap in r²SCAN is typically 20 to 30% too narrow, by our tests."], "values": {"mean_charges_e": {"Ce": 2.13, "C": 1.73, "N": -1.5}, "charges_of_unlike_sites_e": {"N1": -1.58, "N2": -1.42}, "mean_basin_volumes_Å3": {"Ce": 17.1, "C": 8.1, "N": 15.8}}, "structure": {"cell": {"a": 3.84, "c": 8.283}, "sites": [["Ce", "2d", "1/3", "2/3", 0.3258], ["C", "1a", 0, 0, 0], ["N", "2c", 0, 0, 0.1482], ["N", "2d", "1/3", "2/3", 0.6024]], "relaxed_in": "r²SCAN", "starting_structure": "a calculated one, made by putting other elements into a structure from the Materials Project or the Crystallography Open Database and relaxing it with the learned potential PET-OMat"}, "ground_state": {"method": "r²SCAN", "program": "our DFT code", "energy_above_hull_meV_per_atom": 0, "magnetic_order": "none"}, "run_times": {"this_property": ["Our DFT code, r²SCAN single point with Bader charges (7 atoms, 450 k-points): 23 s on 4 vCPUs (Intel Xeon)."]}}